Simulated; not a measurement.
{"formula": "ZnFeSi2O6", "space_group": "C2/c", "property": "electronic permittivity and Born charges", "method": {"name": "HSE06 perturbation theory, with the ions held, on the structure from r²SCAN+U (U = 2.5 eV on Fe), in its magnetic order", "program": "dft", "known_error": "In our tests of HSE06 on 15 magnetic insulators, beside four in which it gave no value or didn't finish, the electronic permittivity was typically 6% from the measured one, and no crystal's mean error was much over 10%, except in two compounds of Eu, whose values were 20 and 51% too high."}, "notes": ["The indices and the reflectance, at normal incidence, hold well below the gap and above the vibrations, and the polarisability is by Clausius and Mossotti's relation. A single permittivity is a mean over directions, and the single index and the reflectance follow from the mean electronic permittivity. The principal indices are listed lowest first, and the birefringence is their spread.", "Tensors have x along a and y in the plane of a and b, and a Born tensor is that of the atom at its site's listed position, with a row for each direction of the field. An element's sites are numbered in the structure's order.", "The structure's stability wasn't tested in HSE06.", "The remaining notes are on the crystal's structure and ground state.", "In our tests on oxides, the gap in r²SCAN with a U missed measured ones by 0.5 eV on average, and was about as often too wide as too narrow.", "r²SCAN+U can choose the wrong magnetic order, or give one to a crystal that really has none."], "values": {"electronic_permittivity": 2.96, "refractive_index": 1.72, "principal_refractive_indices": [1.701, 1.706, 1.753], "birefringence": 0.052, "reflectance_below_the_gap": 0.07, "electronic_polarisability_Å3_per_formula_unit": 10.7, "electronic_permittivity_tensor": [[2.9, 0, 0.02], [0, 2.91, 0], [0.02, 0, 3.07]], "born_charges_e": [{"site": "Zn", "mean": 2.09, "tensor": [[1.95, 0, 0.04], [0, 2.01, 0], [0.03, 0, 2.3]]}, {"site": "Fe", "mean": 2.28, "tensor": [[1.99, 0, 0], [0, 2.24, 0], [-0.05, 0, 2.61]]}, {"site": "Si", "mean": 3.38, "tensor": [[3.44, 0.38, 0.09], [-0.03, 3.18, 0.23], [0.12, 0.23, 3.51]]}, {"site": "O1", "mean": -1.79, "tensor": [[-1.53, -0.62, -0.16], [-0.53, -2.06, -0.36], [-0.16, -0.28, -1.77]]}, {"site": "O2", "mean": -1.92, "tensor": [[-2.28, 0.02, -0.31], [0.09, -1.55, 0.03], [-0.31, -0.01, -1.93]]}, {"site": "O3", "mean": -1.86, "tensor": [[-1.6, 0.26, 0.36], [0.25, -1.69, -0.7], [0.35, -0.74, -2.28]]}]}, "structure": {"cell": {"a": 9.813, "b": 9.372, "c": 5.294, "beta": 111.43}, "sites": [["Zn", "4e", 0, 0.236, 0.25], ["Fe", "4e", 0, 0.8976, 0.25], ["Si", "8f", 0.196, 0.416, 0.7282], ["O", "8f", 0.1196, 0.2644, 0.6213], ["O", "8f", 0.1249, 0.0876, 0.1497], ["O", "8f", 0.1453, 0.4734, 0.9716]], "relaxed_in": "r²SCAN+U (U = 2.5 eV on Fe)", "starting_structure": "a calculated one from the Materials Project"}, "ground_state": {"method": "r²SCAN+U", "program": "dft", "energy_above_hull_meV_per_atom": 13, "magnetic_order": "antiferromagnetic"}, "run_times": {"this_property": ["HSE06 single point (40 atoms, 12 k-points, spin-polarised): 13 min on 16 vCPUs (AMD EPYC).", "HSE06 DFPT permittivity and Born charges with their ground state (40 atoms, 12 k-points, further k-points of its own for the field's response, spin-polarised): 7.3 min on 32 vCPUs (AMD EPYC).", "Together these used 7.2 vCPU-hours."]}}